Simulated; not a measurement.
{"formula": "Ca2CuO3", "space_group": "Immm", "property": "the elastic constants, and the bulk, shear and Young's moduli", "method": {"name": "small strains, starting from the crystal as relaxed in BEEF-vdW", "program": "VASP 6.6.1", "run_in": "BEEF-vdW", "as_run": ["VASP strained the relaxed crystal, in BEEF-vdW."], "by_quantity": ["bulk modulus: BEEF-vdW, Hill's mean"], "in_general": "The cell is strained slightly along each independent direction, its atoms are relaxed, and the elastic constants are read from the stresses, in the ground state's own method and magnetic order. The moduli are Hill's means for a dense polycrystal at 0 K. They say how a perfect crystal gives at first, and nothing of when it yields or breaks. Our DFT code, VASP or ABINIT gives the forces and stresses, and our own scripts fit the constants to them. Outside our DFT code they also relax the atoms, and they correct VASP's stress for its cutoff."}, "notes": ["VASP strained the relaxed crystal, in BEEF-vdW."], "structure": {"cell": {"a": 3.303, "b": 3.848, "c": 12.281}, "sites": [["Ca", "4i", 0, 0, 0.3505], ["Cu", "2a", 0, 0, 0], ["O", "2d", 0.5, 0, 0.5], ["O", "4i", 0, 0, 0.1612]], "relaxed_in": "BEEF-vdW", "starting_structure": "a measured one from the Crystallography Open Database"}, "values": {"bulk_modulus_in_GPa": 104, "shear_modulus_in_GPa": 57, "Young's_modulus_in_GPa": 145}, "notes_on_the_results": {"notes": ["Elastic constants in GPa (atoms relaxed under strains of about 1%, x along a and y in the plane of a and b, averaged over magnetic domains): C₁₁ = 166, C₁₂ = 24.3, C₁₃ = 39.7, C₂₂ = 226, C₂₃ = 112, C₃₃ = 228, C₄₄ = 99.5, C₅₅ = 39.6, C₆₆ = 30.2.", "A polycrystal, by Hill's mean: bulk modulus 104 GPa, shear modulus 57.3 GPa, Young's modulus 145 GPa, Poisson's ratio 0.27."]}, "run_times": {"this_calculation": ["The learned potential PET-OMat, finite-difference Hessian to precondition DFT's relaxation, 9 runs (12 atoms): 9 to 10 s each on 4 vCPUs (AMD EPYC), summing to 88 s.", "VASP, BEEF-vdW relaxation in a fixed cell for the elastic constants, 9 runs (12 atoms, 2,312 k-points, spin-polarised): from 35 min (1 step) to 3.3 h (2 steps) on 16 vCPUs, summing to 15 h.", "Together these used 237 vCPU-hours."]}}